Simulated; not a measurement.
{"formula": "LaBN2", "space_group": "P-1", "property": "electronic permittivity and Born charges", "method": {"name": "HSE06 perturbation theory, with the ions held, on the structure from r²SCAN", "program": "dft", "known_error": "In our tests of HSE06 on 19 crystals without moments, the electronic permittivity was typically 2% from the measured one, and at worst 35% too low."}, "notes": ["Those differ slightly, which adds to the error of any difference between the runs, and can by itself fail a check.", "The indices and the reflectance, at normal incidence, hold well below the gap and above the vibrations, and the polarisability is by Clausius and Mossotti's relation. A single permittivity is a mean over directions, and the single index and the reflectance follow from the mean electronic permittivity. The principal indices are listed lowest first, and the birefringence is their spread.", "Tensors have x along a and y in the plane of a and b, and a Born tensor is that of the atom at its site's listed position, with a row for each direction of the field. An element's sites are numbered in the structure's order.", "The structure's stability wasn't tested in HSE06.", "The remaining notes are on the crystal's structure and ground state.", "The gap in r²SCAN is typically 20 to 30% too narrow, by our tests."], "caution": "Some of these results are doubtful; see the notes after them.", "values": {"electronic_permittivity": 5.82, "refractive_index": 2.41, "principal_refractive_indices": [2.295, 2.468, 2.47], "birefringence": 0.175, "reflectance_below_the_gap": 0.171, "electronic_polarisability_Å3_per_formula_unit": 7.51, "electronic_permittivity_tensor": [[5.58, 0.38, 0.13], [0.38, 5.82, -0.09], [0.13, -0.09, 6.06]], "born_charges_e": [{"site": "La1", "mean": 4.22, "tensor": [[3.57, -0.03, 0.07], [0.13, 4.47, 0.31], [-0.08, 0.17, 4.6]]}, {"site": "La2", "mean": 3.94, "tensor": [[3.77, -0.4, -0.27], [-0.32, 4.41, 0.05], [-0.07, 0.24, 3.63]]}, {"site": "La3", "mean": 4.12, "tensor": [[4.05, 0.53, 0.04], [0.46, 3.96, -0.11], [0.07, -0.1, 4.35]]}, {"site": "B1", "mean": 1.89, "tensor": [[2.51, 1.12, 0.31], [0.96, 0.77, -0.59], [0.23, -0.58, 2.39]]}, {"site": "B2", "mean": 1.89, "tensor": [[1.69, 1.04, 0.63], [1.06, 2.26, -1.03], [0.72, -0.95, 1.73]]}, {"site": "B3", "mean": 1.95, "tensor": [[1.96, 1.19, 0.3], [1.2, 0.95, 0.2], [0.22, 0.3, 2.93]]}, {"site": "N1", "mean": -3.24, "tensor": [[-3.66, -0.38, -0.14], [-0.48, -3.08, 0], [-0.15, 0.04, -2.99]]}, {"site": "N2", "mean": -3.26, "tensor": [[-2.78, -0.68, -0.2], [-0.69, -2.98, -0.31], [-0.24, -0.57, -4.01]]}, {"site": "N3", "mean": -3.13, "tensor": [[-2.49, -0.46, -0.1], [-0.61, -3.63, 0.48], [-0.04, 0.66, -3.26]]}, {"site": "N4", "mean": -2.81, "tensor": [[-2.28, -0.38, -0.16], [-0.12, -2.71, 0.44], [-0.11, 0.36, -3.45]]}, {"site": "N5", "mean": -2.76, "tensor": [[-3.25, -0.6, -0.74], [-0.68, -1.91, 0.08], [-0.66, -0.09, -3.12]]}, {"site": "N6", "mean": -2.81, "tensor": [[-3.1, -0.95, 0.26], [-0.91, -2.5, 0.48], [0.12, 0.52, -2.82]]}]}, "structure": {"cell": {"a": 6.613, "b": 6.929, "c": 7.817, "alpha": 105.95, "beta": 90.6, "gamma": 115.89}, "sites": [["La", "2i", 0.0332, 0.2826, 0.0782], ["La", "2i", 0.0394, 0.2852, 0.5627], ["La", "2i", 0.4436, 0.1629, 0.7979], ["B", "2i", 0.2342, 0.0809, 0.2744], ["B", "2i", 0.3984, 0.7095, 0.8269], ["B", "2i", 0.3987, 0.7215, 0.5143], ["N", "2i", 0.0125, 0.0169, 0.7516], ["N", "2i", 0.2625, 0.5909, 0.3402], ["N", "2i", 0.2665, 0.5548, 0.9212], ["N", "2i", 0.2723, 0.7149, 0.6709], ["N", "2i", 0.3535, 0.1401, 0.4559], ["N", "2i", 0.356, 0.1314, 0.1218]], "relaxed_in": "r²SCAN", "starting_structure": "a measured one from the Crystallography Open Database"}, "ground_state": {"method": "r²SCAN", "program": "dft", "energy_above_hull_meV_per_atom": 0, "magnetic_order": "none"}, "notes_on_the_results": {"notes": ["The field's k-mesh was a little too coarse. So HSE06's response is corrected by two thirds of the change that r²SCAN shows from that mesh to a converged one, since HSE06's electronic permittivity changed by about that share in our tests. Uncorrected, the mean electronic permittivity is 5.75.", "The remaining notes are on the crystal's structure and ground state.", "An estimate puts this formula's other structure higher. It rests on a stored DFT result in the DFT code's r²SCAN+rVV10, shifted by a fit to the scale of the DFT code's r²SCAN. Only the shift depends on a structure that a learned potential relaxed."]}, "run_times": {"this_property": ["HSE06 single point (24 atoms, 18 k-points): 24 s on 16 vCPUs (AMD EPYC).", "HSE06 DFPT permittivity and Born charges with their ground state (24 atoms, 18 k-points): 14 min on 16 vCPUs (AMD EPYC).", "r²SCAN DFPT permittivity and Born charges with their ground state (24 atoms, 18 k-points): 71 s on 16 vCPUs (AMD EPYC).", "r²SCAN DFPT permittivity and Born charges with their ground state (24 atoms, 48 k-points, further k-points of its own for the field's response): 24 s on 16 vCPUs (AMD EPYC).", "Together these used 4.2 vCPU-hours."]}}